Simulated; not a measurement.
{"formula": "YNbB4", "space_group": "Immm", "property": "electric field gradients and quadrupole couplings", "method": {"name": "r²SCAN", "program": "dft", "known_error": "In our tests on 74 crystals, 83 quadrupole couplings of various elements lay typically 10% from the measured ones, and within 25% four times in five, though small ones can be far off."}, "notes": ["The gradients are for atoms at rest. Vzz is the tensor's principal value of largest size. A coupling is the size of eQVzz/h, for the isotope's tabulated quadrupole moment Q (Stone, IAEA, INDC(NDS)-0833, 2021)."], "caution": "Some of these results are doubtful; see the notes after them.", "structure": {"cell": {"a": 3.174, "b": 5.494, "c": 7.183}, "sites": [["Y", "2a", 0, 0, 0], ["Nb", "2c", 0.5, 0.5, 0], ["B", "8l", 0, 0.3357, 0.2481]], "relaxed_in": "r²SCAN", "starting_structure": "a calculated one from the Alexandria database"}, "values": {"sites": {"Y": {"Vzz_1e21_V_per_m2": -3.26, "asymmetry": 0.73}, "Nb": {"Vzz_1e21_V_per_m2": 4.85, "asymmetry": 0.02, "isotope": "93Nb", "quadrupole_coupling_size_MHz": 37.5, "highest_NQR_line_MHz": 6.25}, "B": {"Vzz_1e21_V_per_m2": 0.42, "asymmetry": 0.99, "isotope": "11B", "quadrupole_coupling_size_MHz": 0.417, "highest_NQR_line_MHz": 0.24}}}, "ground_state": {"method": "r²SCAN", "program": "dft", "energy_above_hull_meV_per_atom": 67, "magnetic_order": "none"}, "notes_on_the_results": {"notes": ["By Löwdin's projections, B's p orbital along the axis of Vzz holds 0.86 electrons, and the two across it 0.85 each on average. These counts move charge from anions to cations, so they compare only between sites with like neighbours, and to about 0.03 electron. In our tests an imbalance of under 0.2 electron followed the gradient poorly.", "At Y and Nb, a coarser mesh of k-points may change the gradient by up to a quarter, or by 0.04 × 10²¹ V/m² where it is small.", "Where the asymmetry is near 1, Vzz's sign and axis say little.", "The remaining notes are on the crystal's structure and ground state.", "The crystal lies 67 meV per atom above another structure of this formula, one from OQMD in space group P6/mmm."]}, "run_times": {"this_property": ["r²SCAN single point with electric field gradients (6 atoms, 6,912 k-points): 17 s on 16 vCPUs (Intel Xeon).", "r²SCAN single point with electric field gradients (6 atoms, 2,880 k-points): 23 s on 4 vCPUs (Intel Xeon).", "r²SCAN single point (6 atoms, 1,536 k-points): 18 s on 4 vCPUs (Intel Xeon).", "Together these used 7.3 vCPU-minutes."]}}